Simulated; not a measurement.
{"formula": "ScVCl6", "space_group": "C2/c", "property": "band gap", "method": {"name": "HSE06, without phonons or spin–orbit coupling", "program": "dft", "known_error": "In our tests on 44 magnetic insulators of 3d metals, HSE06 missed the measured gap, mostly an edge of absorption, by 0.7 eV on average, and was usually too wide."}, "notes": ["Excitations within a partly filled d shell can absorb light far below this gap.", "Coordinates of k are in the reciprocal axes of the conventional cell.", "The remaining notes are on the crystal's structure and ground state.", "r²SCAN+U+rVV10 can choose the wrong magnetic order, or give one to a crystal that really has none.", "With a U, an order of the d orbitals can distort a crystal far more than it really does."], "caution": "The crystal's structure or ground state is in some doubt; see the notes after the results.", "structure": {"cell": {"a": 6.188, "b": 10.748, "c": 11.714, "beta": 90.51}, "sites": [["Sc", "4e", 0, 0.1673, 0.25], ["V", "4e", 0, 0.4999, 0.25], ["Cl", "8f", 0.144, 0.3385, 0.3699], ["Cl", "8f", 0.1698, 0.3468, 0.8682], ["Cl", "8f", 0.1859, 0.0063, 0.3675]], "relaxed_in": "r²SCAN+U+rVV10 (U = 1 eV on V)", "starting_structure": "a calculated one, made by putting other elements into a structure from the Materials Project or the Crystallography Open Database and relaxing it with the learned potential PET-OMat"}, "values": {"band_gap_eV": 2.91, "gap_type": "indirect", "valence_top_at": "zone-boundary point k = (0.5, 0.5, −0.5)", "conduction_bottom_at": "zone-boundary point k = (0, 1, 0)", "least_direct_gap_eV": 2.97, "least_direct_gap_at": "zone-boundary point k = (0, 1, 0)", "sizes_of_the_largest_moments_within_atomic_spheres_μB": {"V": 1.75}}, "ground_state": {"method": "r²SCAN+U+rVV10", "program": "dft", "energy_above_hull_meV_per_atom": 8, "band_gap_eV": 1.49, "magnetic_order": "antiferromagnetic", "kind_of_order_is_decided_in_this_method": false}, "notes_on_the_results": {"notes": ["The remaining notes are on the crystal's structure and ground state.", "The crystal's relaxation began in space group P-31c with 16 atoms in the primitive cell, and didn't keep that symmetry.", "The magnetic order is undecided, since the lowest states are too close to rank with confidence.", "The gap depends on the order: in r²SCAN+U+rVV10 and on the same k-points, another state, with a net moment of 2.0 μB per formula unit, has a gap that is 0.07 eV narrower."]}, "run_times": {"this_property": ["HSE06 single point with band energies (16 atoms, 24 k-points, bands at 3 k-points, spin-polarised): 59 s on 16 vCPUs (Intel Xeon 6975P-C)."]}}